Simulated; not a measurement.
{"formula": "PdPt2Au9", "space_group": "P4/mmm", "property": "Bader charges", "method": {"name": "r²SCAN, with Bader's analysis of the density", "program": "our DFT code", "known_error": "In our tests on over 100 crystals, our DFT code's and VASP's mean charges of an element differed by 0.01 e in the median, and by about 0.3 e at most, in perchlorates, where our DFT code's match a calculation with all the electrons."}, "notes": ["Sites are numbered by element in the order of the structure's list, and are given only where an element's atoms differ by 0.05 e or more.", "A Bader charge is not an oxidation state: in a salt it's usually smaller, and in an alloy it also counts how the atoms share the space.", "Our own script averages the atoms' charges, and gives any maximum of the density on a bond between two like atoms of a non-metal or metalloid to those atoms.", "Electrons between the atoms, as in an electride, count as an atom's unless the density has a maximum there.", "The values leave out spin–orbit coupling."], "structure": {"cell": {"a": 4.072, "c": 12.227}, "sites": [["Pd", "1a", 0, 0, 0], ["Pt", "2g", 0, 0, 0.3336], ["Au", "1c", 0.5, 0.5, 0], ["Au", "2e", 0, 0.5, 0.5], ["Au", "2h", 0.5, 0.5, 0.3326], ["Au", "4i", 0, 0.5, 0.166]], "relaxed_in": "r²SCAN", "starting_structure": "a calculated one from the Alexandria database"}, "values": {"mean_charges_e": {"Pd": 0.08, "Pt": -0.11, "Au": 0.02}, "charges_of_unlike_sites_e": {"Au1": -0.02, "Au2": 0.04, "Au3": 0.04, "Au4": 0.0}, "mean_basin_volumes_Å3": {"Pd": 15.3, "Pt": 17.3, "Au": 17.0}}, "ground_state": {"method": "r²SCAN", "program": "our DFT code", "energy_above_hull_meV_per_atom": 24, "magnetic_order": "none"}, "run_times": {"this_property": ["Our DFT code, r²SCAN single point with Bader charges (12 atoms, 432 k-points): 16 s on 4 vCPUs (AMD EPYC)."]}}